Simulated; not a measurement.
{"formula": "C26H24Cl2FeN8O10S2", "space_group": "P-1", "property": "relaxed structure and formation energy", "method": {"name": "r²SCAN+rVV10", "program": "dft", "known_error": "On molecular and organic crystals with hydrogen in our tests, none with a Hubbard U, it put 14 formation energies 0.1 eV per atom below their measured enthalpies, and made volumes 5% too small, on average. Its competing phases and elements may have used any of our builds. Put on one zero, their energies agreed within 0.13 meV per atom in nine of ten, but about one magnetic run in fifty ended in another state."}, "notes": ["The hull is built from a list of measured and predicted phases of these elements, in the same method. Most of those were relaxed by a learned potential and then loosely by DFT, which in a few left the potential's cell as it was.", "In our tests the cohesive energies of 22 transition metals missed by 0.4 eV per atom on average, and a compound carries its elements' errors in proportion.", "The formation energy leaves out zero-point energy, which matters with so much hydrogen.", "The cohesive energy is relative to free atoms, and not to free molecules.", "An organic compound can lie far above the hull and still keep, since its bonds change only over high barriers.", "The groups are judged by their atoms' distances, and leave out bonds to metals.", "A label such as C1 counts that element's sites, in the structure's order.", "Our list of phases has no other structure of this formula, so none was compared."], "caution": "Some of these results are doubtful; see the notes after them.", "values": {"formation_energy_eV_per_atom": -0.086, "energy_above_hull_meV_per_atom": 490, "cohesive_energy_eV_per_atom": 4.7, "band_gap_eV": 1.23, "gap_is_direct": false, "least_direct_gap_eV": 1.25, "density_g_per_cm3": 1.81, "volume_Å3_per_atom": 10.07, "magnetic_order": "none", "list_of_orders": [{"order": "spins opposed in all of the Fe–Fe pairs at 8.71 Å, none at 9.30 Å and none at 9.48 Å (3.4 μB on Fe)", "energy_meV_per_magnetic_atom": -0.5}, {"order": "spins opposed in none of the Fe–Fe pairs at 8.71 Å, all at 9.30 Å and none at 9.48 Å (3.4 μB on Fe)", "energy_meV_per_magnetic_atom": -0.5}, {"order": "spins opposed in all of the Fe–Fe pairs at 8.71 Å, all at 9.30 Å and all at 9.48 Å (3.4 μB on Fe)", "energy_meV_per_magnetic_atom": 0.0}, {"order": "spins opposed in none of the Fe–Fe pairs at 8.71 Å, none at 9.30 Å and all at 9.48 Å (3.4 μB on Fe)", "energy_meV_per_magnetic_atom": 0.0}, {"order": "parallel spins (3.4 μB on Fe)", "energy_meV_per_magnetic_atom": 0}], "covalent_groups_of_non_metals_per_formula_unit": {"C12H8N4S": 2, "CH4O": 2, "ClO4": 2}, "dimensions_of_bonding": 0, "is_polar": false, "nearest_neighbours_Å": {"O–H": 0.99, "C–H": 1.08, "C–N": 1.31, "O–Cl": 1.44, "C–S": 1.71, "Fe–N": 1.95}, "neighbours": {"Fe": "4 N (2 at 1.95 and 2 at 1.99 Å) and 2 O at 1.98 Å [FeN₄O₂ octahedron, angles 81 to 99°]", "C1, C5, C6, C11, C12 and C13": "1 H at 1.08 Å and 2 C at 1.39 Å (C–C–C 118 to 120°)", "C2 and C9": "1 N at 1.34 to 1.36 Å and 2 C at 1.39 to 1.46 Å", "C3 and C7": "1 N at 1.31 to 1.33 Å, 1 C at 1.43 to 1.46 Å (N–C–C 118 to 126°) and 1 S at 1.71 to 1.73 Å", "C4 and C8": "1 H at 1.08 to 1.09 Å, 1 N at 1.33 to 1.34 Å and 1 C at 1.39 Å (N–C–C 123°)", "C10": "3 H at 1.09 Å and 1 O at 1.44 Å", "O1": "1 H at 0.99 Å, 1 C at 1.44 Å and 1 Fe at 1.98 Å (C–O–Fe 122°)", "O2, O3, O4 and O5": "1 Cl at 1.44 to 1.47 Å", "N1": "1 C at 1.31 Å and 1 N at 1.35 Å (C–N–N 112°)", "N2": "1 C at 1.33 Å, 1 N at 1.35 Å (C–N–N 113°) and 1 Fe at 1.95 Å", "N3": "2 C at 1.33 and 1.34 Å (117° apart)", "N4": "2 C at 1.34 and 1.36 Å (117° apart) and 1 Fe at 1.99 Å", "H1, H2, H3, H4, H6, H7, H8, H9, H10, H11 and H12": "1 C at 1.08 to 1.09 Å", "H5": "1 O at 0.99 Å, facing 1 O at 1.66 Å (O–H···O 177°)", "S": "2 C at 1.71 and 1.73 Å (87° apart)", "Cl": "4 O (2 at 1.44, 1 at 1.45 and 1 at 1.47 Å)"}, "lowest_mixture_of_other_formulas": [{"formula": "NH4HCO3", "space_group": "Pccn", "share_of_atoms": 0.411, "formation_energy_eV_per_atom": -0.965, "structure_is_from": "the Materials Project"}, {"formula": "C", "share_of_atoms": 0.301}, {"formula": "NH4Cl", "space_group": "P-43m", "share_of_atoms": 0.164, "formation_energy_eV_per_atom": -0.706, "structure_is_from": "the Materials Project"}, {"formula": "C3H3O3N3", "space_group": "C2/c", "share_of_atoms": 0.055, "formation_energy_eV_per_atom": -0.711, "structure_is_from": "the Materials Project"}, {"formula": "FeS2", "space_group": "Pnnm", "share_of_atoms": 0.041, "formation_energy_eV_per_atom": -0.57, "structure_is_from": "the Materials Project"}, {"formula": "N2", "space_group": "P4_2/mnm", "share_of_atoms": 0.027, "formation_energy_eV_per_atom": -0.047, "structure_is_from": "the Materials Project"}], "energy_above_that_mixture_meV_per_atom": 490}, "structure": {"cell": {"a": 8.706, "b": 9.301, "c": 9.482, "alpha": 88.39, "beta": 89.47, "gamma": 73.29}, "sites": [["Fe", "1a", 0, 0, 0], ["C", "2i", 0.025, 0.7434, 0.5419], ["C", "2i", 0.028, 0.4697, 0.2794], ["C", "2i", 0.0654, 0.5777, 0.1808], ["C", "2i", 0.1169, 0.2358, 0.3821], ["C", "2i", 0.1181, 0.4982, 0.6493], ["C", "2i", 0.1446, 0.608, 0.5582], ["C", "2i", 0.1743, 0.6996, 0.0009], ["C", "2i", 0.2167, 0.9732, 0.745], ["C", "2i", 0.244, 0.7615, 0.8853], ["C", "2i", 0.3037, 0.0742, 0.0672], ["C", "2i", 0.3437, 0.8969, 0.6606], ["C", "2i", 0.3739, 0.6795, 0.8079], ["C", "2i", 0.4257, 0.7485, 0.693], ["O", "2i", 0.1664, 0.0357, 0.1236], ["O", "2i", 0.2817, 0.8173, 0.3131], ["O", "2i", 0.4528, 0.1767, 0.6402], ["O", "2i", 0.482, 0.5931, 0.3717], ["O", "2i", 0.4913, 0.7152, 0.1501], ["N", "2i", 0.0124, 0.28, 0.8316], ["N", "2i", 0.0507, 0.7909, 0.0668], ["N", "2i", 0.1439, 0.3393, 0.2935], ["N", "2i", 0.1663, 0.9087, 0.8576], ["H", "2i", 0.0425, 0.8311, 0.4715], ["H", "2i", 0.207, 0.3905, 0.6653], ["H", "2i", 0.213, 0.1314, 0.3925], ["H", "2i", 0.1555, 0.0907, 0.7254], ["H", "2i", 0.2062, 0.9529, 0.1934], ["H", "2i", 0.257, 0.5883, 0.5015], ["H", "2i", 0.2619, 0.1655, 0.9899], ["H", "2i", 0.3644, 0.1117, 0.1529], ["H", "2i", 0.3853, -0.0226, 0.0174], ["H", "2i", 0.3788, 0.9551, 0.5714], ["H", "2i", 0.4303, 0.5627, 0.8356], ["H", "2i", 0.4742, 0.313, 0.3703], ["S", "2i", 0.2247, 0.5186, 0.0646], ["Cl", "2i", 0.453, 0.7362, 0.2984]], "relaxed_in": "r²SCAN+rVV10", "before_relaxation": {"source": "a measured one from the Crystallography Open Database", "space_group": "P-1", "cell": {"a": 8.841, "b": 9.558, "c": 9.588, "alpha": 87.17, "beta": 88.95, "gamma": 74.73}, "sites": [["Fe", "1a", 0, 0, 0], ["C", "2i", 0.0285, 0.746, 0.5335], ["C", "2i", 0.0312, 0.4599, 0.2867], ["C", "2i", 0.0705, 0.5668, 0.1866], ["C", "2i", 0.1125, 0.235, 0.3942], ["C", "2i", 0.1131, 0.5102, 0.6453], ["C", "2i", 0.1429, 0.6165, 0.5535], ["C", "2i", 0.174, 0.6911, 0.0039], ["C", "2i", 0.2469, 0.9547, 0.7471], ["C", "2i", 0.2495, 0.7506, 0.886], ["C", "2i", 0.2991, 0.099, 0.0662], ["C", "2i", 0.3724, 0.8783, 0.6682], ["C", "2i", 0.3748, 0.6677, 0.8128], ["C", "2i", 0.4371, 0.733, 0.7014], ["O", "2i", 0.1759, 0.0393, 0.1228], ["O", "2i", 0.3043, 0.8366, 0.3217], ["O", "2i", 0.4274, 0.1938, 0.6432], ["O", "2i", 0.4727, 0.6041, 0.3615], ["O", "2i", 0.4882, 0.7328, 0.1484], ["N", "2i", 0.0035, 0.2963, 0.8229], ["N", "2i", 0.0573, 0.7755, 0.0718], ["N", "2i", 0.1437, 0.3351, 0.3038], ["N", "2i", 0.1846, 0.8932, 0.854], ["H", "2i", 0.0462, 0.8206, 0.4712], ["H", "2i", 0.1888, 0.4199, 0.6613], ["H", "2i", 0.1908, 0.1463, 0.4098], ["H", "2i", 0.2034, 0.055, 0.724], ["H", "2i", 0.212, 0.979, 0.179], ["H", "2i", 0.2402, 0.6008, 0.5051], ["H", "2i", 0.2552, 0.1768, 0.9964], ["H", "2i", 0.3466, 0.1383, 0.1416], ["H", "2i", 0.3792, 0.0225, 0.0223], ["H", "2i", 0.413, 0.9255, 0.5925], ["H", "2i", 0.4174, 0.5679, 0.8383], ["H", "2i", 0.4772, 0.3214, 0.351], ["S", "2i", 0.2217, 0.5139, 0.0665], ["Cl", "2i", 0.461, 0.7442, 0.2962]]}}, "measured": ["The calculation began from the structure of COD 2239648 (Kaase and Klingele, Acta Crystallographica E, 2014, doi:10.1107/S160053681401277X)."], "notes_on_the_results": {"notes": ["DFT reaches this structure both by itself and after a learned potential has taken the relaxation's first steps. No distortion of lower symmetry was looked for, except any that an order of spins or orbitals brings, so the crystal may be unstable against one.", "Its volume ends 6% smaller than in the measured structure from which it began. The calculation leaves out thermal and zero-point expansion.", "An atom of Fe has a shortest bond of 1.95 Å, against 2.09 in the starting structure. So it may have ended in a lower spin state than the real crystal's, and then the structure, moments and gap aren't the real one's.", "The strongest bonds, judged by their lengths, form separate FeC₂₆O₂N₈H₂₄S₂ and ClO₄ groups, and the shortest contact between those is O–H at 1.66 Å. Between atoms other than H it is O–O at 2.65 Å.", "The formation energy is relative to ferromagnetic bcc Fe, graphite, O₂ molecules, N₂ molecules, H₂ molecules, orthorhombic S₈ and Cl₂ molecules.", "The FeS₂ in the mixture lies 7 meV per atom below its usual form, which is in space group Pa-3 (COD 7700358).", "This is the lowest state found from 14 collinear starts. The list's distances and energies, per Fe, are from rougher runs with fewer k-points, on one structure close to the final one. With the two compared states relaxed and with the full k-points, this state lies 247 meV per Fe below parallel spins.", "Other spin states of Fe were relaxed from the one that is given, of a net 0 μB per Fe, with any net moment held. They kept its symmetry, so another distortion could lower them. The state of 2 μB lies 486 meV per Fe higher. The state of 4 μB lies 247 meV per Fe higher.", "The band gap is indirect, from the zone-boundary point k = (0.5, 0.5, 0.5) to the zone-boundary point k = (0, 0.5, 0). The least direct gap lies at a point near k = (0.27, −0.23, 0.08). Here k is in the reciprocal axes of the conventional cell.", "In our tests on crystals of molecules, so narrow a gap in r²SCAN+rVV10 was typically 40 to 50% narrower than HSE06's."]}, "run_times": {"relaxation_and_ground_state": ["The learned potential PET-OMat, first guess at the structure, which DFT may not use (73 atoms): 31 s on 4 vCPUs (Intel Xeon).", "r²SCAN+rVV10 single point, 30 runs: from 28 s (146 atoms, 12 k-points, spin-polarised, light settings) to 2.3 min (73 atoms, 64 k-points, spin-polarised) on 16 vCPUs, summing to 27 min.", "r²SCAN+rVV10 relaxation, 17 runs: from 49 s (73 atoms, 24 k-points, spin-polarised, 2 steps) to 9.4 min (73 atoms, 24 k-points, spin-polarised, 16 steps) on 16 vCPUs, summing to 57 min.", "r²SCAN+rVV10 single point with band energies, 2 runs (73 atoms, 3×3×3 k-mesh): 39 s (bands at 68 k-points) and 56 s (bands at 44 k-points) on 16 vCPUs (Intel Xeon).", "Together these used 23 vCPU-hours."]}}